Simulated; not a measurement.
{"series": "surface segregation, as the crystal changes (dopant: In; face: (111)-2×2 with adatoms; cover: none)", "what_changes": "the crystal", "about": "These values are gathered from the members' own records, and the series may have further members that aren't given here. A pair of members is compared in the methods that have both. The methods disagree on it if two put it in opposite orders, each by more than any stated margin, and it's otherwise too close to tell if one is within that margin. Signs are counted likewise. A percentage is null where the mean size is within the margin. Agreement between methods doesn't show that they're right.", "quantities": [{"quantity": "the segregation energy from a deep layer to the lowest site in the outermost layer of the atoms that it replaces, with any cover left in place, in eV", "methods_and_checks": ["Plane-wave PAW DFT on slabs in the DFT code, with no zero-point terms. The structures were relaxed with r²SCAN+rVV10, and any other method is a single point on those. This sort of step missed our check against measurements. Against 6 measured segregation enthalpies on Si(001) and Ge(001), r²SCAN+rVV10 was off by 0.29 eV on average (53% of their mean size), and too low in 4. On the same structures the error was 0.30 eV (53%) in HSE06-D3(BJ), 0.26 eV (47%) in rev-vdW-DF2, 0.28 eV (51%) in RPBE. Of 9 differences over 0.3 eV between those cases, r²SCAN+rVV10 had the right sign in 8, and was off by 0.39 eV (72%) on average. The references are all one laboratory's, from growth that may not have reached equilibrium, and no compound was checked. RPBE has no dispersion term, so can put a state that dispersion binds, as it does a large adsorbed molecule, far too high. The methods' agreement is therefore also counted without it. "], "members": [{"member": "Ge", "note": "Its own record lists a doubt.", "r²SCAN+rVV10": -0.91, "HSE06-D3(BJ)": -0.91, "rev-vdW-DF2": -0.91, "RPBE": -1.01}, {"member": "Si", "note": "Its own record lists a doubt. Its deep reference's carrier is trapped far from the dopant, so the value depends on that depth.", "r²SCAN+rVV10": -1.92, "HSE06-D3(BJ)": -1.98, "rev-vdW-DF2": -1.96, "RPBE": -2.06}], "agreement": {"margin": 0.03, "all methods but RPBE": {"on_each_member's_sign": {"agree": 2, "disagree": 0}, "on_each_pair's_order": {"agree": 1, "disagree": 0}}, "all methods": {"on_each_member's_sign": {"agree": 2, "disagree": 0}, "on_each_pair's_order": {"agree": 1, "disagree": 0}}, "HSE06-D3(BJ) against r²SCAN+rVV10": {"on_each_member's_sign": {"agree": 2, "disagree": 0}, "on_each_pair's_order": {"agree": 1, "disagree": 0}, "mean_difference": -0.03, "mean_absolute_difference_as_percent_of_the_mean_size": 2.1, "mean_absolute_difference_in_changes_between_members_as_percent_of_their_mean_size": 5.9}, "rev-vdW-DF2 against r²SCAN+rVV10": {"on_each_member's_sign": {"agree": 2, "disagree": 0}, "on_each_pair's_order": {"agree": 1, "disagree": 0}, "mean_difference": -0.02, "mean_absolute_difference_as_percent_of_the_mean_size": 1.4, "mean_absolute_difference_in_changes_between_members_as_percent_of_their_mean_size": 4.0}, "RPBE against r²SCAN+rVV10": {"on_each_member's_sign": {"agree": 2, "disagree": 0}, "on_each_pair's_order": {"agree": 1, "disagree": 0}, "mean_difference": -0.12, "mean_absolute_difference_as_percent_of_the_mean_size": 8.5, "mean_absolute_difference_in_changes_between_members_as_percent_of_their_mean_size": 4.0}}}, {"quantity": "the segregation energy from a deep layer to the lowest site in the second outermost layer of the atoms that it replaces, with any cover left in place, in eV", "methods_and_checks": ["Plane-wave PAW DFT on slabs in the DFT code, with no zero-point terms. The structures were relaxed with r²SCAN+rVV10, and any other method is a single point on those. This sort of step missed our check against measurements. Against 6 measured segregation enthalpies on Si(001) and Ge(001), r²SCAN+rVV10 was off by 0.29 eV on average (53% of their mean size), and too low in 4. On the same structures the error was 0.30 eV (53%) in HSE06-D3(BJ), 0.26 eV (47%) in rev-vdW-DF2, 0.28 eV (51%) in RPBE. Of 9 differences over 0.3 eV between those cases, r²SCAN+rVV10 had the right sign in 8, and was off by 0.39 eV (72%) on average. The references are all one laboratory's, from growth that may not have reached equilibrium, and no compound was checked. RPBE has no dispersion term, so can put a state that dispersion binds, as it does a large adsorbed molecule, far too high. The methods' agreement is therefore also counted without it. "], "members": [{"member": "Ge", "note": "Its own record lists a doubt.", "r²SCAN+rVV10": -0.54, "HSE06-D3(BJ)": -0.64, "rev-vdW-DF2": -0.42, "RPBE": -0.46}, {"member": "Si", "note": "Its own record lists a doubt. Its deep reference's carrier is trapped far from the dopant, so the value depends on that depth.", "r²SCAN+rVV10": -1.27, "HSE06-D3(BJ)": -1.39, "rev-vdW-DF2": -1.16, "RPBE": -1.22}], "agreement": {"margin": 0.03, "all methods but RPBE": {"on_each_member's_sign": {"agree": 2, "disagree": 0}, "on_each_pair's_order": {"agree": 1, "disagree": 0}}, "all methods": {"on_each_member's_sign": {"agree": 2, "disagree": 0}, "on_each_pair's_order": {"agree": 1, "disagree": 0}}, "HSE06-D3(BJ) against r²SCAN+rVV10": {"on_each_member's_sign": {"agree": 2, "disagree": 0}, "on_each_pair's_order": {"agree": 1, "disagree": 0}, "mean_difference": -0.11, "mean_absolute_difference_as_percent_of_the_mean_size": 12.2, "mean_absolute_difference_in_changes_between_members_as_percent_of_their_mean_size": 2.7}, "rev-vdW-DF2 against r²SCAN+rVV10": {"on_each_member's_sign": {"agree": 2, "disagree": 0}, "on_each_pair's_order": {"agree": 1, "disagree": 0}, "mean_difference": 0.115, "mean_absolute_difference_as_percent_of_the_mean_size": 12.7, "mean_absolute_difference_in_changes_between_members_as_percent_of_their_mean_size": 1.4}, "RPBE against r²SCAN+rVV10": {"on_each_member's_sign": {"agree": 2, "disagree": 0}, "on_each_pair's_order": {"agree": 1, "disagree": 0}, "mean_difference": 0.065, "mean_absolute_difference_as_percent_of_the_mean_size": 7.2, "mean_absolute_difference_in_changes_between_members_as_percent_of_their_mean_size": 4.1}}}]}